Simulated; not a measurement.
{"formula": "KNaMnSe3", "space_group": "P-1", "property": "electric field gradients and quadrupole couplings", "method": {"name": "r²SCAN+rVV10", "program": "dft", "known_error": "In our tests on 74 crystals, none a known magnet or with a U, 83 quadrupole couplings lay typically 10% from the measured ones, but small ones can be far off, and in four salts with nearly degenerate d orbitals Fe's Mössbauer splittings were mostly 1.6 to 3 times too large."}, "notes": ["The gradients are for atoms at rest. Vzz is the tensor's principal value of largest size. A coupling is the size of eQVzz/h, for the isotope's tabulated quadrupole moment Q (Stone, IAEA, INDC(NDS)-0833, 2021). A site's number counts its element's sites in the structure's order.", "The gradients are those of the magnetic state, whose order, uneven filling of the orbitals or slight distortion can give a site a gradient or an asymmetry that the structure's symmetry forbids. Where it makes a site's atoms differ, the largest is given. An NQR line leaves out the hyperfine field of that order, which would split it.", "The remaining notes are on the crystal's structure and ground state.", "Without a U, r²SCAN+rVV10 can turn an insulating sulfide or selenide with moments into a metal, as r²SCAN did GaV₄S₈ in our tests, though most such metals had no gap in HSE06 either.", "r²SCAN+rVV10 can give a metal moments that are too large, or that the real one lacks, and can choose the wrong order."], "caution": "Some of these results are doubtful; see the notes after them.", "values": {"sites": {"K": {"Vzz_1e21_V_per_m2": -0.78, "asymmetry": 0.11, "isotope": "39K", "quadrupole_coupling_size_MHz": 1.14, "highest_NQR_line_MHz": 0.572}, "Na": {"Vzz_1e21_V_per_m2": -0.63, "asymmetry": 0.82, "Vzz_axis": "towards a neighbouring Se", "isotope": "23Na", "quadrupole_coupling_size_MHz": 1.57, "highest_NQR_line_MHz": 0.87}, "Mn": {"Vzz_1e21_V_per_m2": 1.77, "asymmetry": 0.53, "isotope": "55Mn", "quadrupole_coupling_size_MHz": 14.1, "highest_NQR_line_MHz": 4.04}, "Se1": {"Vzz_1e21_V_per_m2": -14.6, "asymmetry": 0.42}, "Se2": {"Vzz_1e21_V_per_m2": 21.4, "asymmetry": 0.75}, "Se3": {"Vzz_1e21_V_per_m2": -16.4, "asymmetry": 0.62}}}, "structure": {"cell": {"a": 6.497, "b": 6.835, "c": 7.666, "alpha": 70.32, "beta": 80.93, "gamma": 74.46}, "sites": [["K", "2i", 0.2245, 0.1905, 0.0332], ["Na", "2i", 0.3225, 0.5243, 0.3077], ["Mn", "2i", 0.2561, 0.939, 0.5992], ["Se", "2i", 0.0113, 0.7489, 0.5477], ["Se", "2i", 0.3032, 0.7041, 0.9133], ["Se", "2i", 0.472, 0.1728, 0.6289]], "relaxed_in": "r²SCAN+rVV10", "starting_structure": "a calculated one, made by putting other elements into a structure from the Materials Project or the Crystallography Open Database and relaxing it with the learned potential PET-OMat"}, "ground_state": {"method": "r²SCAN+rVV10", "program": "dft", "energy_above_hull_meV_per_atom": 74, "magnetic_order": "ferromagnetic"}, "notes_on_the_results": {"notes": ["At K, Mn, Se1, Se2 and Se3, a coarser mesh of k-points may change the gradient by up to a quarter, or by 0.04 × 10²¹ V/m² where it is small.", "Where the asymmetry is near 1, Vzz's sign and axis say little.", "The remaining notes are on the crystal's structure and ground state.", "The crystal's relaxation began in space group C2/c with 12 atoms in the primitive cell, and didn't keep that symmetry."]}, "run_times": {"this_property": ["r²SCAN+rVV10 single point with electric field gradients, 2 runs (24 atoms, spin-polarised): 4.0 min (162 k-points) and 67 min (350 k-points) on 16 vCPUs (Intel Xeon)."]}}